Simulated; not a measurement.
{"formula": "BaSi2O4(OH)2·2H2O", "space_group": "P2_1/c", "property": "surface energy and band edges", "of": {"face": "(0 1 0)", "termination": "H (out of O2H), with H at 0.58 Å, OH at 0.74 Å, O at 1.14 Å, H at 1.86 Å, SiOH at 2.69 Å, 2 O (out of O2H) at 2.85 Å and BaO at 3.05 Å beneath it as cut"}, "method": {"name": "r²SCAN on a slab, with HSE06 for the band edges that are marked so", "program": "dft", "known_error": "In our tests on ten faces, ionisation energies were on average 0.4 eV off in HSE06 and 0.8 in r²SCAN, and up to 1.1 and 1.7 too low (MgO), and seven faces' affinities 0.3 and 0.4 eV off on average, and up to 0.9 and 1.2; the surface energy is untested."}, "notes": ["The band edges are the crystal's own, and leave out the face's states in the gap.", "The cut isn't flat, but goes round some atoms.", "The cut breaks 9.1 Ba–O (2.76 to 3.25 Å) bonds per nm², besides 12.1 H···O (1.66 to 1.93 Å) hydrogen bonds, for the two new faces together.", "The slab is bare and stoichiometric. A learned potential (PET-OMat) chose its cut and starting positions, from which r²SCAN relaxed it, with its middle held. A reconstruction may have been missed.", "The remaining notes are on the crystal's structure and ground state.", "The gap in r²SCAN is typically 20 to 30% too narrow, by our tests."], "caution": "Some of these results are doubtful; see the notes after them.", "values": {"surface_energy_J_per_m2": 0.32, "ionisation_energy_eV": 6.85, "electron_affinity_eV": 0.98, "ionisation_energy_hse06_eV": 7.67, "electron_affinity_hse06_eV": 0.65, "gap_at_face_eV": 5.52, "filled_surface_states_above_valence_top_eV": 0.2, "empty_surface_states_below_conduction_bottom_eV": 0.15, "tensile_surface_stress_averaged_over_directions_N_per_m": 0.9, "outer_atoms_move_out_from_slab_middle_A": {"H": -1.52}}, "structure": {"cell": {"a": 7.859, "b": 10.577, "c": 8.447, "beta": 94.83}, "sites": [["Ba", "4e", 0.2042, 0.1487, 0.1237], ["H", "4e", 0.0036, 0.6113, 0.0464], ["H", "4e", 0.0677, 0.6383, 0.726], ["H", "4e", 0.1142, 0.0833, 0.8024], ["H", "4e", 0.1681, 0.0379, 0.4949], ["H", "4e", 0.182, 0.6705, 0.2367], ["H", "4e", 0.415, 0.5672, 0.1593], ["Si", "4e", 0.299, 0.7451, 0.9683], ["Si", "4e", 0.4904, 0.1165, 0.7735], ["O", "4e", 0.0053, 0.5697, 0.671], ["O", "4e", 0.1212, 0.1194, 0.4577], ["O", "4e", 0.1441, 0.7098, 0.3374], ["O", "4e", 0.2341, 0.6286, 0.0684], ["O", "4e", 0.306, 0.1508, 0.8214], ["O", "4e", 0.3564, 0.634, 0.5827], ["O", "4e", 0.4659, 0.7107, 0.8731], ["O", "4e", 0.4827, 0.0302, 0.2807]], "relaxed_in": "r²SCAN", "starting_structure": "a measured one from the Crystallography Open Database", "slab": {"atoms": 136, "thickness_A": 21.2, "surface_cell": {"a": 7.86, "b": 8.45, "gamma": 94.8}}}, "ground_state": {"method": "r²SCAN", "program": "dft", "energy_above_hull_meV_per_atom": 0, "magnetic_order": "none"}, "notes_on_the_results": {"notes": ["Relaxing forms new H–O bonds of 0.97 Å.", "It moves O atoms by up to 3.7 Å, so the values are of a face that has rearranged, and may no longer end as it was cut.", "The lowest of the face's empty states lies only 1.13 eV under the vacuum level, and so may reach well outside the face.", "Another cut of this face gives 0.34 J/m²."]}, "run_times": {"this_property": ["The learned potential PET-OMat, first guess at the structure, which DFT may not use (68 atoms): 15 s on 4 vCPUs (Intel Xeon).", "The learned potential PET-OMat, screening and relaxations of candidate slabs, 5 runs: from 7 s (at most 128 atoms) to 20 min (at most 200 atoms, 7 faces) on 16 vCPUs (AMD EPYC), summing to 33 min.", "r²SCAN relaxation in a fixed cell, 10 runs (cell with vacuum): from 40 s (136 atoms, 6 k-points, 12 steps) to 3.8 min (204 atoms, 6 k-points, 8 steps) on 16 vCPUs, summing to 17 min.", "r²SCAN single point, 18 runs: from 5 s (68 atoms, 3×3×3 k-mesh) to 2.1 min (204 atoms, 6 k-points, cell with vacuum) on 16 vCPUs, summing to 12 min.", "r²SCAN single point with band energies, 7 runs: from 5 s (68 atoms, 8 k-points, bands at 1 k-point) to 5.3 min (204 atoms, 6 k-points, bands at 14 k-points, cell with vacuum) on 16 vCPUs, summing to 17 min.", "HSE06 single point (68 atoms, 8 k-points): 28 s on 32 vCPUs (Intel Xeon).", "HSE06 single point, 5 runs (4 k-points, cell with vacuum): from 74 s (68 atoms) to 4.6 min (136 atoms) on 16 vCPUs, summing to 10 min.", "Together these used 24 vCPU-hours.", "These runs were for 5 cuts of its faces together."]}}